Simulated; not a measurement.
{"film": "amorphous In–Ga–Zn oxide (In:Ga:Zn = 3:2:1)", "defect": "one H in an oxygen vacancy", "method": "Plane-wave PAW DFT in VASP 6.6.1, with the potentials In_d, Ga_d_GW, Zn, O and H, at 450 eV, in a periodic amorphous cell of about 72 metal atoms, made self-consistent at the one k-point (¼, ¼, ¼). Each run begins with a rough one in PBEsol, which in a charged cell gives a BRMIX warning, as it starts from neutral atoms. Every run is a single point at a structure that r²SCAN relaxed in our DFT code, in a cell that a learned potential had quenched. A defect's structure is a minimum from a search about one site. It needn't be the lowest there, nor its charge the stable one. The cell has one defect for about 100 O, and a uniform background cancels any charge. Its O are matched to the perfect film's by the least movement, which also names any vacant site, and a distance from the defect is from the nearest of that site and its H. r²SCAN and LAK are meta-GGAs, and HSE06 is a screened hybrid. A quadrupole coupling, as NMR sees it, is C_Q = eQV_zz/h, where V_zz is the largest principal value in size of the electric field gradient at the nucleus, with the atoms at rest and no spin. η is that tensor's asymmetry, from 0 to 1, and near 1 the sign of C_Q means little. Q is 2.85783 for ²H, −25.58 for ¹⁷O, 772 for ¹¹⁵In, 107 for ⁷¹Ga and 122 for ⁶⁷Zn, in mb (Pyykkö, Mol. Phys. 116, 1328, 2018), the last good to 8%. The cores are frozen, so their polarisation is left out. The atoms described are any H, any hydroxyl's O, the nearest metal to any H on metal and, where electrons are trapped, the nearby metal or pair of metals whose spheres gain most s electrons in r²SCAN. Beside an H, those must also match the metals that hold the electrons in our DFT code. If that leaves no O or no metal, the most changed one is added, which is that within 4 Å whose 1s level the defect moves most, up or down. In, Ga and Zn count as bonded to O within 2.65, 2.35 and 2.5 Å, and to H within 2.45, 2.2 and 2.25, and H to O within 1.3.", "film's_making": "The film is modelled by 8 cubic, periodic and stoichiometric cells of 174 atoms, with no surface and no hydrogen of their own. A learned potential cooled each from a melt, at 10 K/ps from 1,900 to 700 K, at no pressure. r²SCAN relaxed the cells to zero pressure, though a cube keeps a shear stress of about 1 GPa, and aged them: it put a vacancy (neutral, and +2) or a proton at each O, or a hydride beside each metal atom, relaxed, undid that and relaxed again, and kept any form that was over 0.04 eV lower with no O–O or metal–metal bond. A wider search can still find lower ones. A sputtered or ALD film isn't made so, and its structure may differ.", "known_errors": "Against PySCF's r²SCAN with all electrons in 11 small molecules, the gradients at In, Ga and Zn were on average 10 to 12% too small with the usual potentials, and 2 to 4% with semicore ones, which free the next s and p shells. With either they were about 4% too small at O, and 3% too large at H. In four cells of amorphous InGaZnO₄, semicore potentials raised In's by 10%, Ga's by 9% and Zn's by 4%. No value here is corrected for that. In five defects' cells with the usual potentials, a cutoff of 600 eV or four k-points moved an element's in r²SCAN by under 1% on average. No larger cell was tried, and no second code has repeated a film.", "lab_check": "Against seven measured couplings of Zn, Ga and O in crystalline oxides and hydroxides, r²SCAN's median miss was 20%, which misses our bar of 15%, LAK's 20% and HSE06's 18%. r²SCAN's were 20 to 26% too small at three Ga, 43% at the one Zn, and up to 17% too large at three O. With semicore potentials, which we tried afterwards, its median miss was 18%. We found none at In or H, or in a film.", "series": "Quadrupole couplings: single H atoms in oxygen vacancies in amorphous In–Ga–Zn oxide (In:Ga:Zn = 3:2:1)", "cell": {"name": "cell 1, site 159", "atoms_with_no_defect": "In36 Ga24 Zn12 O102", "side_Å": 13.07, "film's_density_g/cm³": 6.15}, "charge": "+1", "hydrogen_is": "H on metal", "metals_about_the_vacant_site_in_the_perfect_film": "In2Ga2", "atoms_within_4_Å_of_the_defect_or_described_below,_by_their_numbers_in_this_cell,_xyz_in_Å": "the vacant site: 0.39 -0.07 0.20; H 173: 0.00 0.00 0.00; In 33: -0.97 1.65 -0.27; In 15: -0.06 -1.07 -1.65; Ga 45: 2.14 1.09 0.64; Ga 41: 1.32 -1.84 1.49; O 143: 2.01 -0.19 1.96; O 93: 0.65 -2.61 -0.08; O 86: 0.90 2.42 0.68; O 92: 2.66 0.51 -1.06; O 88: -0.78 0.90 -2.38; O 74: -2.21 -1.63 -0.40; O 91: -0.29 -1.89 2.35; O 114: -3.05 1.32 -0.66; In 29: -1.35 -2.98 0.89; In 13: -3.45 -0.27 0.63; O 116: -1.73 2.79 1.42; O 152: 1.31 -1.43 -3.23; O 99: -0.79 3.53 -1.20; Zn 62: -1.24 -0.80 3.60; O 126: -1.09 -2.38 -2.90; O 75: -2.83 0.14 2.74; O 111: 3.75 1.78 1.14", "nuclei": [{"nucleus": "²H of atom 173", "is": "an H on metal", "neighbours_(and_how_many_O_each_metal_has)": "In at 1.93 Å (5 O), In at 1.97 Å (5 O); nearest O at 2.66 and 2.67 Å", "C_Q_MHz": {"r²SCAN": 0.031, "LAK": 0.032, "HSE06": 0.032}, "η": {"r²SCAN": 0.89, "LAK": 0.9, "HSE06": 0.87}}, {"nucleus": "¹⁷O of atom 92", "is": "the most changed O within 4 Å", "neighbours_(and_how_many_O_each_metal_has)": "Ga at 1.87 Å (4 O), Ga at 1.92 Å (4 O), Ga at 1.92 Å (4 O)", "from_the_defect_Å": 2.65, "in_the_perfect_film": "Ga at 1.88 Å (4 O), Ga at 1.89 Å (4 O), Ga at 1.93 Å (5 O)", "moved_from_there_Å": 0.1, "in_the_perfect_film_in_r²SCAN": {"C_Q_MHz": 5.4, "η": 0.32}, "C_Q_MHz": {"r²SCAN": 4.85, "LAK": 4.6, "HSE06": 4.98}, "η": {"r²SCAN": 0.09, "LAK": 0.1, "HSE06": 0.08}}, {"nucleus": "¹¹⁵In of atom 33", "is": "the nearest metal to an H on metal", "neighbours": "O at 2.11, 2.15, 2.17, 2.23 and 2.25 Å; H at 1.93 Å; nearest metal In at 3.09 Å", "from_the_defect_Å": 1.93, "in_the_perfect_film": "O at 2.13, 2.16, 2.17, 2.19, 2.24 and 2.25 Å; nearest metal Ga at 3.09 Å", "moved_from_there_Å": 0.09, "in_the_perfect_film_in_r²SCAN": {"C_Q_MHz": 90, "η": 0.4}, "C_Q_MHz": {"r²SCAN": 79, "LAK": 79, "HSE06": 83}, "η": {"r²SCAN": 0.85, "LAK": 0.85, "HSE06": 0.85}}], "other_atoms_within_4_Å": {"columns": "the atom (and its neighbours), its distance from the defect in Å, C_Q in MHz in the perfect film in r²SCAN, the same here in r²SCAN, LAK and HSE06, and η here in r²SCAN", "rows": ["In 15 (5 O and 1 H, was 5 O) 1.97 -291 -211 -209 -222 0.25", "Ga 45 (4 O, was 5 O) 2.14 -10.4 9.6 9.7 9.8 0.70", "Ga 41 (4 O, was 5 O) 2.38 20.4 27.1 27.1 27.9 0.35", "O 143 (Ga2Zn, was InGa2Zn) 2.39 2.88 3.82 3.58 4.00 0.30", "O 93 (In3Ga) 2.58 -1.73 2.96 2.83 3.02 0.11", "O 86 (In3Ga) 2.58 -2.69 -3.09 -2.94 -3.22 0.21", "O 88 (In4) 2.66 -1.82 -1.85 -1.65 -2.02 0.47", "O 74 (In3Zn, was In2Zn) 2.77 3.18 3.19 2.93 3.37 0.46", "O 91 (InGaZn) 2.90 4.28 4.62 4.30 4.79 0.66", "O 114 (In3Zn) 3.39 3.65 3.80 3.56 3.97 0.65", "In 29 (5 O) 3.39 106 134 132 140 0.88", "In 13 (5 O) 3.52 285 285 282 299 0.26", "O 116 (In4) 3.57 3.07 2.85 2.76 2.94 0.66", "O 152 (In2GaZn) 3.77 1.84 2.04 1.93 2.18 0.55", "O 99 (In4) 3.81 -2.10 -1.95 -1.82 -2.03 0.93", "Zn 62 (4 O) 3.84 19.3 18.3 18.8 18.9 0.53", "O 126 (InGaZn) 3.90 4.08 4.09 -3.74 4.37 0.97", "O 75 (In3Zn) 3.94 1.28 1.24 1.17 1.37 0.85", "O 111 (InGa2) 3.94 3.39 2.94 2.72 3.10 0.35"]}, "run_times": ["r²SCAN ground state, with core levels and field gradients, in VASP, 2 runs (174 atoms): 734 to 1,056 s each on 16 vCPUs (AMD EPYC, Intel Xeon).", "LAK ground state, with core levels and field gradients, in VASP (174 atoms): 608 s on 16 vCPUs (Intel Xeon).", "HSE06 ground state, with core levels and field gradients, in VASP (174 atoms): 3,019 s on 16 vCPUs (Intel Xeon)."]}